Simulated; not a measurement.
{"formula": "ScNb5", "space_group": "Cmmm", "property": "electric field gradients and quadrupole couplings", "method": {"name": "r²SCAN", "program": "dft", "known_error": "In our tests on 74 crystals, 83 quadrupole couplings of various elements lay typically 10% from the measured ones, and within 25% four times in five, though small ones can be far off."}, "notes": ["The gradients are for atoms at rest. Vzz is the tensor's principal value of largest size. A coupling is the size of eQVzz/h, for the isotope's tabulated quadrupole moment Q (Stone, IAEA, INDC(NDS)-0833, 2021). A site's number counts its element's sites in the structure's order."], "caution": "Some of these results are doubtful; see the notes after them.", "values": {"sites": {"Sc": {"Vzz_1e21_V_per_m2": 1.25, "asymmetry": 0.44, "isotope": "45Sc", "quadrupole_coupling_size_MHz": 6.64, "highest_NQR_line_MHz": 1.39}, "Nb1": {"Vzz_1e21_V_per_m2": 3.45, "asymmetry": 0.88, "Vzz_axis": "along a", "isotope": "93Nb", "quadrupole_coupling_size_MHz": 26.7, "highest_NQR_line_MHz": 4.15}, "Nb2": {"Vzz_1e21_V_per_m2": 5.38, "asymmetry": 0.2, "Vzz_axis": "along b", "isotope": "93Nb", "quadrupole_coupling_size_MHz": 41.6, "highest_NQR_line_MHz": 6.91}, "Nb3": {"Vzz_1e21_V_per_m2": 6.18, "asymmetry": 0.79, "Vzz_axis": "along b", "isotope": "93Nb", "quadrupole_coupling_size_MHz": 47.8, "highest_NQR_line_MHz": 7.55}}}, "structure": {"cell": {"a": 4.882, "b": 13.826, "c": 3.341}, "sites": [["Sc", "2a", 0, 0, 0], ["Nb", "2c", 0.5, 0, 0.5], ["Nb", "4i", 0, 0.3356, 0], ["Nb", "4j", 0, 0.1798, 0.5]], "relaxed_in": "r²SCAN", "starting_structure": "a calculated one from the Alexandria database"}, "ground_state": {"method": "r²SCAN", "program": "dft", "energy_above_hull_meV_per_atom": 104, "magnetic_order": "none"}, "notes_on_the_results": {"notes": ["By Löwdin's projections, Nb1's d orbitals hold 4.47 electrons, and dxy + dx²−y² − (dxz + dyz)/2 − dz² is +0.02, with z along the axis of Vzz; Nb2's d orbitals hold 4.41 electrons, and dxy + dx²−y² − (dxz + dyz)/2 − dz² is −0.11, with z along the axis of Vzz; Nb3's d orbitals hold 4.36 electrons, and dxy + dx²−y² − (dxz + dyz)/2 − dz² is −0.06, with z along the axis of Vzz. These counts move charge from anions to cations, so they compare only between sites with like neighbours, and to about 0.03 electron. A positive imbalance makes Vzz more positive, but uneven p orbitals, which aren't counted, often outweigh it.", "At Sc, a coarser mesh of k-points may change the gradient by up to a quarter, or by 0.04 × 10²¹ V/m² where it is small.", "Where the asymmetry is near 1, Vzz's sign and axis say little."]}, "run_times": {"this_property": ["r²SCAN single point with electric field gradients (6 atoms, 3,456 k-points): 12 s on 16 vCPUs (AMD EPYC).", "r²SCAN single point with electric field gradients (6 atoms, 1,650 k-points): 19 s on 4 vCPUs (AMD EPYC).", "r²SCAN single point (6 atoms, 768 k-points): 22 s on 4 vCPUs (AMD EPYC).", "Together these used 5.9 vCPU-minutes."]}}